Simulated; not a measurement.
{"formula": "Y3Ni8Zn", "space_group": "R3m", "property": "optical response and colour of a metal", "method": {"name": "r²SCAN", "program": "dft", "known_error": "In our tests on 21 metals, its reflectance near 633 nm missed the measured one by 4 percentage points in the median, but by 19 to 28 in copper, TiN and AuAl₂, and in an earlier test by 38 in VN."}, "notes": ["The spectrum is that of independent particles, without local fields or spin–orbit coupling. The free electrons' damping isn't calculated, but taken as 0.1 eV. The transitions between bands are smeared by 0.1 eV, and their lifetimes, which would smooth peaks and dips, are left out.", "A reflectance is a flat surface's at normal incidence, and the colour is that of its mirror reflection in daylight. They and ε are means over polarisations. The film is free-standing and has that mean ε, and the sunlight is AM1.5G. The sphere is far smaller than the wavelength, and a value for a range is a mean over photon energy.", "The lowest plasmon is taken as the first energy at which ε₁ rises through zero with an ε₂ under 2, or under 5 if that zero is sharp. The strongest peak of energy loss can lie far higher. Over 8 eV ε₁ often grazes zero, so the plasmon can be many eV wide, and another zero could have counted. Its energy hasn't been tested against measurement."], "structure": {"cell": {"a": 4.94, "c": 24.292}, "sites": [["Y", "3a", 0, 0, 0], ["Y", "3a", 0, 0, 0.1291], ["Y", "3a", 0, 0, 0.5157], ["Ni", "3a", 0, 0, 0.318], ["Ni", "3a", 0, 0, 0.8185], ["Ni", "9b", 0.1681, 0.8319, 0.4006], ["Ni", "9b", 0.1686, 0.8314, 0.903], ["Zn", "3a", 0, 0, 0.6374]], "relaxed_in": "r²SCAN", "starting_structure": "a calculated one from the Alexandria database"}, "values": {"unscreened_plasma_energy_of_free_electrons_eV": 2.79, "least_unscreened_plasma_energy_over_polarisations_eV": 2.66, "polarisation_of_plasmon_and_onset": "none, as they are those of the mean ε", "lowest_plasmon_eV": 13.51, "interband_onset_eV": null, "reflectance_percent": {"450 nm": 50, "550 nm": 57, "633 nm": 60, "650 nm": 60}, "permittivity_at_633_nm": {"ε1": -5.4, "ε2": 21}, "interband_ε2": {"0.5 eV": 72, "0.75 eV": 70, "1 eV": 44, "1.25 eV": 38, "1.5 eV": 30, "2 eV": 20, "3 eV": 13, "5 eV": 8.3}, "plasmonic_quality_−ε1/ε2_at_633_nm": 0.25, "colour_CIELAB": {"L*": 80, "a*": 1, "b*": 6, "C*": 6}, "sunlight_absorbed_by_an_opaque_piece_percent": 39, "daylight_through_a_10_nm_film_percent": 25, "width_of_hyperbolic_range_eV": 0.0, "absorption_of_a_small_sphere_in_water_um2_per_um3": {"400 to 700 nm": 17, "700 to 1350 nm": 4.4}, "mean_interband_ε2_from_800_to_2500_nm": 50}, "ground_state": {"method": "r²SCAN", "program": "dft", "energy_above_hull_meV_per_atom": 22, "magnetic_order": "none"}, "notes_on_the_results": {"notes": ["The free electrons' plasma energy is 2.79 eV (2.9 across c and 2.7 along c). The mean ε₁ first rises through zero at 0.49 eV, but with an ε₂ of 79 that is too damped to count as a plasmon. The lowest zero that is sharp, or has little loss, is the plasmon at 13.51 eV.", "The mean ε₂ of the transitions between bands is already over 1 at 0.3 eV, the lowest energy that is looked at, so no onset is given. A clear window, in which it stays under 1 just above the plasmon, is looked for only where the plasmon lies under 5 eV.", "At 633 nm, depending on the polarisation, it reflects 59% across c and 62% along c, a contrast of 3 points.", "The absorption of a small sphere of it in water has no strong, clear peak between 0.5 and 5 eV, but rises to 64 μm² per μm³ by 5 eV. The sphere's plasmon needs ε₁ near −3.5 and a small ε₂.", "From 0.40 eV to 0.51 eV, ε₁ is negative for one polarisation and positive for another, and that is the widest of several such stretches. But to count as hyperbolic it has to be larger in size than ε₂ in both, and no such range is 0.05 eV wide. Within that stretch it comes nearest at 0.47 eV, where ε is −9.1 + 77i across c and 9.1 + 91i along c."]}, "run_times": {"this_property": ["r²SCAN single point with independent-particle optics (12 atoms, 392 k-points, 203 bands, k·p interpolation between the k-points): 3.1 min on 4 vCPUs (AMD EPYC)."]}}